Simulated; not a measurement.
{"formula": "LaNi3CuZn", "space_group": "P2/m", "property": "orbital make-up of the electronic states", "method": {"name": "r²SCAN, with Löwdin's projections of the states", "program": "our DFT code", "known_error": "In our tests on 61 crystals, our DFT code and VASP agreed within 0.05 eV on a centre and 1 point on a share nine times in ten, but another choice of orbitals often changes a share by 10 to 60% of itself, and typically moves a centre by 0.1 eV, or by 0.3 for an early metal's d and 0.7 for a metal's p."}, "notes": ["Our DFT code projects the states on free atoms' orbitals, made orthogonal by Löwdin's method, and our own script averages over energy, so counts and shares are approximate.", "A shell's centre is the mean energy of the middle 80% of its filled states, over all its element's atoms, and its marks are the means around their 10% and 90% points. Its count includes its share of the bonds, so a formally empty shell has one too.", "In our tests against measurement (in arXiv:1505.05245 and arXiv:2007.11150), r²SCAN put the d states of Zn and Cd 1.6 to 3.2 eV too high.", "Energies are from the Fermi level, and states are counted down to −12 eV, or −17 for La 5d and Zn 3d. A shell may have gaps between its marks, so its centre is a mean and needn't be a level. Weight in a distant band can pull a mark far out, and the centre too.", "Densities of states are of both spins, and are converged to about 5%, except beside narrow peaks and in dips. Those at the Fermi level are averaged over about 0.1 eV, so beside a steep edge they take in its tail.", "The rest of the states lies in shells that aren't named, such as most elements' outer s, or in no orbital, as between the atoms. Most metals' empty p shells aren't projected on, so their neighbours' counts and shares take in part of that weight.", "The d shell of La is wide enough to take in part of the neighbours' states, so its weight in the filled states and at the Fermi level can be too high.", "The f shell of La is empty in the free atom, so its count is mixed in from other states, and its weight in the filled states and at the Fermi level depends much on the projection."], "structure": {"cell": {"a": 4.981, "b": 4.047, "c": 5.048, "beta": 119.41}, "sites": [["La", "1a", 0, 0, 0], ["Ni", "1h", 0.5, 0.5, 0.5], ["Ni", "2m", 0.3423, 0, 0.6613], ["Cu", "1e", 0.5, 0.5, 0], ["Zn", "1f", 0, 0.5, 0.5]], "relaxed_in": "r²SCAN", "starting_structure": "a calculated one, made by putting other elements into a structure from the Materials Project or the Crystallography Open Database and relaxing it with the learned potential PET-OMat"}, "values": {"filled_shells": {"La 5d": {"electrons_per_atom": 2.6, "centre_eV": -2.88, "lower_mark_eV": -5.8, "upper_mark_eV": -0.7}, "La 4f": {"electrons_per_atom": 0.2, "centre_eV": -1.92, "lower_mark_eV": -4.0, "upper_mark_eV": -0.6}, "Ni 3d": {"electrons_per_atom": 8.9, "centre_eV": -1.75, "lower_mark_eV": -3.2, "upper_mark_eV": -0.8}, "Cu 3d": {"electrons_per_atom": 9.7, "centre_eV": -3.31, "lower_mark_eV": -4.0, "upper_mark_eV": -1.9}, "Zn 3d": {"electrons_per_atom": 9.9, "centre_eV": -7.49, "lower_mark_eV": -7.6, "upper_mark_eV": -7.2}}, "states_at_the_fermi_level_per_eV_per_atom": 0.33, "mean_states_per_eV_per_atom_in_ranges_from_the_fermi_level": {"−1.5 to 0 eV": 1.52, "−0.3 to 0 eV": 0.31, "0 to 0.3 eV": 0.48, "0 to 1.5 eV": 0.6}, "shares_at_the_fermi_level_percent": {"Ni 3d": 45, "La 5d": 22, "Cu 3d": 3, "La 4f": 2, "the rest": 28}, "states_at_the_fermi_level_per_eV_per_atom_of_its_element": {"La 5d": 0.44, "La 4f": 0.035, "Ni 3d": 0.3, "Cu 3d": 0.063, "Zn 3d": 0.009}}, "ground_state": {"method": "r²SCAN", "program": "our DFT code", "energy_above_hull_meV_per_atom": 4, "magnetic_order": "none"}, "notes_on_the_results": {"notes": ["Within 1.5 eV of the Fermi level the density of states, per eV and atom and averaged over about 0.1 eV, is highest (2.66) at −0.90 eV. It stays above half of that from −2.63 to −0.63 eV, which reaches beyond those 1.5 eV. Within 1.5 eV of the Fermi level it is lowest (0.28) at −0.10 eV."]}, "run_times": {"this_property": ["Our DFT code, r²SCAN single point with density of states (6 atoms, 576 k-points, 3,600-point k-mesh for the density of states): 34 s on 16 vCPUs (AMD EPYC)."]}}